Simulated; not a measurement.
{"formula": "Ni2GaAs", "space_group": "P2_1/c", "property": "optical response and colour of a metal", "method": {"name": "r²SCAN", "program": "dft", "known_error": "In our tests on 21 metals, its reflectance near 633 nm missed the measured one by 4 percentage points in the median, but by 19 to 28 in copper, TiN and AuAl₂, and in an earlier test by 38 in VN."}, "notes": ["The spectrum is that of independent particles, without local fields or spin–orbit coupling. The free electrons' damping isn't calculated, but taken as 0.1 eV. The transitions between bands are smeared by 0.1 eV, and their lifetimes, which would smooth peaks and dips, are left out.", "A reflectance is a flat surface's at normal incidence, and the colour is that of its mirror reflection in daylight. They and ε are means over polarisations. The film is free-standing and has that mean ε, and the sunlight is AM1.5G. The sphere is far smaller than the wavelength, and a value for a range is a mean over photon energy.", "The lowest plasmon is taken as the first energy at which ε₁ rises through zero with an ε₂ under 2, or under 5 if that zero is sharp. The strongest peak of energy loss can lie far higher. Over 8 eV ε₁ often grazes zero, so the plasmon can be many eV wide, and another zero could have counted. Its energy hasn't been tested against measurement."], "values": {"unscreened_plasma_energy_of_free_electrons_eV": 3.93, "least_unscreened_plasma_energy_over_polarisations_eV": 3.58, "polarisation_of_plasmon_and_onset": "in the direction in which the crystal conducts best", "lowest_plasmon_eV": 18.44, "interband_onset_eV": null, "reflectance_percent": {"450 nm": 48, "550 nm": 53, "633 nm": 56, "650 nm": 56}, "permittivity_at_633_nm": {"ε1": -0.45, "ε2": 21}, "interband_ε2": {"0.5 eV": 62, "0.75 eV": 38, "1 eV": 28, "1.25 eV": 29, "1.5 eV": 27, "2 eV": 21, "3 eV": 15, "5 eV": 12}, "plasmonic_quality_−ε1/ε2_at_633_nm": 0.02, "colour_CIELAB": {"L*": 78, "a*": 1, "b*": 5, "C*": 5}, "sunlight_absorbed_by_an_opaque_piece_percent": 43, "daylight_through_a_10_nm_film_percent": 24, "width_of_hyperbolic_range_eV": 0.0, "absorption_of_a_small_sphere_in_water_um2_per_um3": {"400 to 700 nm": 15, "700 to 1350 nm": 4.9}, "mean_interband_ε2_from_800_to_2500_nm": 34}, "structure": {"cell": {"a": 7.017, "b": 5.748, "c": 5.32, "beta": 90.3}, "sites": [["Ni", "4e", 0.1088, 0.1966, 0.4934], ["Ni", "4e", 0.3624, 0.6883, 0.0048], ["Ga", "4e", 0.3801, 0.1052, 0.1947], ["As", "4e", 0.1354, 0.5759, 0.3091]], "relaxed_in": "r²SCAN", "starting_structure": "a calculated one from the Alexandria database"}, "ground_state": {"method": "r²SCAN", "program": "dft", "energy_above_hull_meV_per_atom": 26, "magnetic_order": "none"}, "notes_on_the_results": {"notes": ["The free electrons' plasma energy is 3.93 eV (4.2 at 16° from c, 4.0 at 16° from a and 3.6 along b). The plasmon is given for light polarised in the direction in which the crystal conducts best. That polarisation's ε₁ first rises through zero at 1.07 eV, but with an ε₂ of 23 that is too damped to count as a plasmon. The lowest zero that is sharp, or has little loss, is the plasmon at 18.44 eV.", "For light polarised in the direction in which the crystal conducts best, the ε₂ of the transitions between bands is already over 1 at 0.3 eV, the lowest energy that is looked at, so no onset is given. A clear window, in which it stays under 1 just above the plasmon, is looked for only where the plasmon lies under 5 eV.", "At 633 nm, by axis, ε is −4.4 + 21i at 7° from a, −2.8 + 21i along b and 5.8 + 23i nearly perpendicular to the ab plane. Depending on the polarisation, the reflectance runs from 52 to 58%, a contrast of 6 points.", "The absorption of a small sphere of it in water has no strong, clear peak between 0.5 and 5 eV, but rises to 45 μm² per μm³ by 5 eV. The sphere's plasmon needs ε₁ near −3.5 and a small ε₂.", "From 0.91 eV to 2.79 eV, ε₁ is negative for one polarisation and positive for another. But to count as hyperbolic it has to be larger in size than ε₂ in both, and no such range is 0.05 eV wide. Within that stretch it comes nearest at 1.60 eV, where ε is −8.1 + 26i along a and 7.3 + 21i along c."]}, "run_times": {"this_property": ["r²SCAN single point with independent-particle optics (16 atoms, 294 k-points, 147-point k-mesh for the optics, 238 bands, k·p interpolation between the k-points): 5.7 min on 16 vCPUs (Intel Xeon)."]}}